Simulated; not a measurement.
{"formula": "Ba6Co6O16F", "space_group": "Cm", "property": "effective masses", "method": {"name": "r²SCAN+U without spin–orbit coupling or phonons, as the bare bands' conductivity masses, averaged over each edge's carriers at 300 K", "program": "The DFT code and BoltzTraP2 26.3.1"}, "notes": ["A carrier's mass is the harmonic mean over directions.", "The distance to the next band is the least at one k-point, among the states within 0.1 eV of the edge.", "The moments are held in their order, which a real crystal may have lost at 300 K. Another order, even of nearly the same energy, can halve or double a heavy mass.", "Values are capped at 50 mₑ. A heavier mass is only rough, and the interpolation's noise can make it far too light.", "These masses can depend strongly on the U, and with the same U two codes differed by a quarter in one of our tests. Real carriers in such a crystal may hop as small polarons, which are left out.", "The remaining notes are on the crystal's structure and ground state.", "In our tests on oxides, the gap in r²SCAN with a U missed measured ones by 0.5 eV on average, and was about as often too wide as too narrow.", "r²SCAN+U can choose the wrong magnetic order, or give one to a crystal that really has none.", "With a U, an order of the d orbitals can distort a crystal far more than it really does."], "caution": "Some of these results are doubtful; see the notes after them.", "structure": {"cell": {"a": 9.903, "b": 5.689, "c": 14.287, "beta": 90.98}, "sites": [["Ba", "2a", 0, 0, 0], ["Ba", "2a", 0.001, 0, 0.678], ["Ba", "2a", 0.0016, 0, 0.3742], ["Ba", "2a", 0.3205, 0, 0.1887], ["Ba", "2a", 0.6649, 0, 0.5333], ["Ba", "2a", 0.6692, 0, 0.8343], ["Co", "2a", 0.3285, 0, 0.6005], ["Co", "2a", 0.331, 0, 0.944], ["Co", "2a", 0.3338, 0, 0.4284], ["Co", "2a", 0.335, 0, 0.7714], ["Co", "2a", 0.668, 0, 0.0675], ["Co", "2a", 0.6725, 0, 0.2997], ["O", "2a", 0.1708, 0, 0.532], ["O", "2a", 0.1889, 0, 0.8544], ["O", "2a", 0.4818, 0, 0.6869], ["O", "2a", 0.4926, 0, 0.0315], ["O", "2a", 0.5044, 0, 0.3401], ["O", "2a", 0.7413, 0, 0.1823], ["O", "4b", 0.252, 0.2378, 0.013], ["O", "4b", 0.2534, 0.2347, 0.3522], ["O", "4b", 0.2621, 0.2209, 0.6889], ["O", "4b", 0.4024, 0.2194, 0.5189], ["O", "4b", 0.4075, 0.2138, 0.8581], ["F", "2a", 0.0553, 0, 0.1845]], "relaxed_in": "r²SCAN+U (U = 2.3 eV on Co)", "starting_structure": "a calculated one from the Materials Project"}, "values": {"electron_mass_mₑ": 21, "electron_masses_by_direction_mₑ": {"along b": 10, "along a": 22, "along c": "over 50"}, "electron_density_of_states_mass_mₑ": 7.7, "effective_density_of_conduction_states_at_300_K_per_cm3": 5.3e+20, "distance_to_the_next_conduction_band_of_its_spin_eV": 0.03, "hole_mass_mₑ": 29, "hole_masses_by_direction_mₑ": {"along b": 13, "along a": 37, "along c": "over 50"}, "hole_density_of_states_mass_mₑ": 12, "effective_density_of_valence_states_at_300_K_per_cm3": 1e+21, "distance_to_the_next_valence_band_of_its_spin_eV": 0.13}, "ground_state": {"method": "r²SCAN+U", "program": "dft", "energy_above_hull_meV_per_atom": 13, "magnetic_order": "antiferromagnetic", "kind_of_order_is_decided_in_this_method": false}, "notes_on_the_results": {"notes": ["Electrons: 10.1 mₑ along b, 21.7 along a and 1600 along c, with a harmonic mean of 20.6. Their density-of-states mass, with all bands and valleys, is 7.66 mₑ. At the edge's own wavevector, the next band of its spin lies 0.15 eV higher. Among the states within 0.1 eV of the edge, that vertical distance falls to about 0.03 eV.", "Holes: 13.4 mₑ along b, 37.2 along a and 560 along c, with a harmonic mean of 29.0. Their density-of-states mass, with all bands and valleys, is 12.0 mₑ. At the edge's own wavevector, the next band of its spin lies 0.23 eV lower. Among the states within 0.1 eV of the edge, that vertical distance falls to about 0.13 eV.", "The gap of these bands, 0.88 eV, is well under HSE06's, 1.93, but HSE06 can overstate the gaps of such compounds, so either may be the nearer.", "The magnetic cell is twice as large as the crystal's primitive cell. That folds the bands, so the next band can be the same one, brought from another wavevector.", "The remaining notes are on the crystal's structure and ground state.", "The crystal's relaxation began in space group Amm2 with 29 atoms in the primitive cell, and didn't keep that symmetry.", "Started from a learned potential's guess instead, DFT relaxes the crystal into another form, with space group Cm and 13.76 Å³ per atom, which is 7 meV per atom lower, and which the energy above the hull doesn't count."], "on_the_method": {"known_error": "We have no test on magnets or on bands as narrow as its electrons' and holes', whose masses depend strongly on the functional and the U, and whose real carriers often hop as small polarons."}}, "run_times": {"this_property": ["r²SCAN+U single point with band energies, 7 runs (58 atoms, 48 k-points, spin-polarised): from 95 s (bands at 1 k-point) to 28 min (bands at 160 k-points) on 16 vCPUs (Intel Xeon), summing to 76 min.", "BoltzTraP2, band interpolation and Boltzmann transport (58 atoms, 22 bands, 118 irreducible k-points): 4 s on 4 vCPUs (Intel Xeon).", "Together these used 20 vCPU-hours."]}}